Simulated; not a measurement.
{"formula": "CuAuSe4", "space_group": "P2_1/m", "property": "elastic stiffness", "method": {"name": "r²SCAN, from the stresses under strains of about 1% with the atoms relaxed, at 0 K", "program": "dft", "known_error": "In our tests of r²SCAN on semiconductors and insulators without moments, the bulk modulus was typically 6% from the measured one (167 crystals), and the shear modulus 4%, mostly too high (57)."}, "notes": ["The constants are the independent ones, in Voigt's notation, with x along a and y in the plane of a and b.", "The first three moduli are a polycrystal's, as Hill's means of Reuss's and Voigt's bounds, and they give the sound speeds and the Debye temperature. The hydrostatic bulk modulus is a single crystal's, in the limit of zero pressure. The minimum conductivity is Cahill's estimate of what vibrations alone would carry in the same solid fully disordered, at high temperature, and isn't the crystal's.", "An elastically stable crystal can still have unstable vibrations.", "The values leave out spin–orbit coupling.", "The remaining notes are on the crystal's structure and ground state.", "r²SCAN puts Cu's and Ag's filled d levels too high, so such a compound's gap is typically 0.6 to 1.1 eV too narrow, and can close."], "caution": "Some of these results are doubtful; see the notes after them.", "values": {"bulk_modulus_GPa": 39.0, "shear_modulus_GPa": 23.7, "young_modulus_GPa": 59.2, "poisson_ratio": 0.25, "elastically_stable": true, "elastic_constants_GPa": {"C11": 33.5, "C12": 28.0, "C13": 26.7, "C22": 89.4, "C23": 20.9, "C33": 137, "C44": 26.5, "C55": 22.8, "C66": 26.2, "C15": 1.2, "C25": 2.3, "C35": 14.6, "C46": 5.6}, "density_g_per_cm3": 7.06, "hydrostatic_bulk_modulus_GPa": 32.4, "bulk_modulus_bounds_GPa": [32.4, 45.7], "shear_modulus_bounds_GPa": [20.1, 27.4], "universal_anisotropy_index": 2.2, "bulk_over_shear_modulus": 1.65, "young_moduli_along_x_y_z_GPa": [21.5, 65.9, 107], "linear_compressibilities_along_x_y_z_per_TPa": [26.1, 2.59, 2.14], "longitudinal_sound_speed_km_per_s": 3.16, "transverse_sound_speed_km_per_s": 1.83, "mean_sound_speed_km_per_s": 2.04, "debye_temperature_K": 214, "minimum_lattice_thermal_conductivity_W_per_m_K": 0.48}, "structure": {"cell": {"a": 4.488, "b": 7.453, "c": 8.124, "beta": 93.62}, "sites": [["Cu", "2e", 0.4605, 0.25, 0.3385], ["Au", "2a", 0, 0, 0], ["Se", "2e", 0.5676, 0.25, 0.632], ["Se", "2e", 0.6541, 0.25, 0.0675], ["Se", "4f", 0.1038, 0.4995, 0.3054]], "relaxed_in": "r²SCAN", "starting_structure": "a measured one from the Crystallography Open Database"}, "ground_state": {"method": "r²SCAN", "program": "dft", "energy_above_hull_meV_per_atom": 0, "magnetic_order": "none"}, "notes_on_the_results": {"notes": ["The crystal is so anisotropic that its polycrystal's moduli are only a rough guide."]}, "run_times": {"this_property": ["r²SCAN relaxation in a fixed cell for the elastic constants, 8 runs (12 atoms, 832 k-points): from 3.6 min to 6.7 min (both of those: 6 steps) on 16 vCPUs (AMD EPYC), summing to 42 min."]}}